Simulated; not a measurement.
{"formula": "PdSe", "space_group": "P4_2/mbc", "property": "relaxed structure and ground state", "method": {"name": "optB88-vdW", "program": "VASP 6.6.1", "in_general": "The crystal is relaxed with density functional theory in VASP, a plane-wave PAW code, using optB88-vdW, a nonlocal van der Waals functional, with spin. DFT starts from a learned potential's guess (PET-MAD or PET-OMat) where that lies near the starting structure, and from the starting structure too where the guess goes far. A few collinear magnetic orders are tried wherever a moment survives, and the relaxation keeps the starting symmetry unless such an order lowers it. All this is at 0 K, for perfectly ordered crystals, without zero-point energy, spin–orbit coupling or a Hubbard U. VASP gives the energies, forces and stresses, and our own optimiser moves the atoms and the cell, with the stress corrected for the finite cutoff."}, "structure": {"cell": {"a": 11.789, "c": 7.108}, "sites": [["Pd", "8g", 0.1128, 0.6128, 0.25], ["Pd", "8h", 0.0456, 0.129, 0], ["Pd", "8h", 0.2317, 0.3568, 0], ["Se", "8g", 0.4033, 0.9033, 0.25], ["Se", "16i", 0.1095, 0.8227, 0.2248]], "relaxed_in": "optB88-vdW", "starting_structure": "a measured one from the Crystallography Open Database", "before_relaxation": {"space_group": "P4_2/mbc", "cell": {"a": 11.565, "c": 6.998}, "sites": [["Pd", "8g", 0.1126, 0.6126, 0.25], ["Pd", "8h", 0.0451, 0.1307, 0], ["Pd", "8h", 0.2318, 0.3578, 0], ["Se", "8g", 0.4033, 0.9033, 0.25], ["Se", "16i", 0.1101, 0.823, 0.2248]]}}, "values": {"volume_Å3_per_atom": 20.58, "density_g_per_cm3": 7.48, "formation_energy_eV_per_atom": -0.306, "band_gap_eV": 0.14, "least_direct_gap_eV": 0.3, "magnetic_order": "none"}, "measured": ["Measured at 153 K: a = 11.565 Å and c = 6.998 Å (Zeitschrift für Kristallographie - New Crystal Structures 216, 485, 2001; COD 8101145). The relaxed volume is 5.5% larger. In the measured cell, the relaxed fractional coordinates put every atom within 0.02 Å of its measured place."], "notes_on_the_results": {"notes": ["Relaxed PdSe: space group P4_2/mbc, 48 atoms in the primitive cell, 20.58 Å³ per atom, 7.48 g/cm³", "Neighbours: Pd1 has 4 Se at 2.48 Å [PdSe₄ square, angles 81 to 93°]. Pd2 has 4 Se (2 at 2.49 and 2 at 2.51 Å) and 1 Pd at 3.23 Å [PdSe₄ square, angles 80 to 103°]. Pd3 has 4 Se (2 at 2.45 and 2 at 2.49 Å) [PdSe₄ square, angles 80 to 93°]. Se1 has 4 Pd (2 at 2.45 and 2 at 2.48 Å). Se2 has 4 Pd (1 at 2.48, 2 at 2.49 and 1 at 2.51 Å).", "Formation energy: −0.306 eV per atom, from fcc Pd (space group Fm-3m, ferromagnetic in optB88-vdW, unlike the real metal) and trigonal Se (space group P3_121).", "Magnetism: no moments survive from a start with parallel spins.", "Band gap (optB88-vdW): 0.14 eV, indirect, from Γ to a point near k = (0.42, 0, 0.5). The least direct gap is 0.30 eV, at a point near k = (0.38, 0, 0.5). Here k is in the reciprocal axes of the conventional cell."]}, "run_times": {"this_calculation": ["The learned potential PET-MAD, first guess at the structure, which DFT may not use (48 atoms): 14 s on 4 vCPUs (AMD EPYC).", "VASP, optB88-vdW single point, 3 runs (48 atoms): from 8.3 min (8 k-points, spin-polarised, light settings) to 18 min (32 k-points) on 32 vCPUs (AMD EPYC), summing to 37 min.", "The learned potential PET-OMat, finite-difference Hessian to precondition DFT's relaxation (48 atoms): 11 s on 4 vCPUs (Intel Xeon).", "VASP, optB88-vdW relaxation (48 atoms, 12 k-points, 4 steps): 21 min on 32 vCPUs (AMD EPYC).", "VASP, optB88-vdW single point with band energies (48 atoms, 24 k-points, bands at 54 k-points): 46 min on 32 vCPUs (AMD EPYC).", "Together these used 56 vCPU-hours."]}}